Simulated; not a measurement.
{"formula": "Mg2Pd4Ga3", "space_group": "C2/m", "property": "electric field gradients and quadrupole couplings", "method": {"name": "r²SCAN", "program": "our DFT code", "known_error": "In our tests on 74 crystals, 83 quadrupole couplings of various elements lay typically 10% from the measured ones, and within 25% four times in five, though small ones can be far off."}, "notes": ["The gradients are for atoms at rest. Vzz is the tensor's principal value of largest size. A coupling is the size of eQVzz/h, for the isotope's tabulated quadrupole moment Q (Stone, IAEA, INDC(NDS)-0833, 2021). A site's number counts its element's sites in the structure's order."], "caution": "Some of these results are doubtful; see the notes after them.", "values": {"sites": {"Mg": {"Vzz_1e21_V_per_m2": 1.16, "asymmetry": 0.25, "isotope": "25Mg", "quadrupole_coupling_size_MHz": 5.56, "highest_NQR_line_MHz": 1.65}, "Pd1": {"Vzz_1e21_V_per_m2": 2.41, "asymmetry": 0.82, "isotope": "105Pd", "quadrupole_coupling_size_MHz": 38.4, "highest_NQR_line_MHz": 10.5}, "Pd2": {"Vzz_1e21_V_per_m2": 0.93, "asymmetry": 0.4, "isotope": "105Pd", "quadrupole_coupling_size_MHz": 14.8, "highest_NQR_line_MHz": 4.32}, "Ga1": {"Vzz_1e21_V_per_m2": 1.56, "asymmetry": 0.42, "Vzz_axis": "at 37° to its shortest bond (to Pd)", "isotope": "69Ga", "quadrupole_coupling_size_MHz": 6.44, "highest_NQR_line_MHz": 3.31}, "Ga2": {"Vzz_1e21_V_per_m2": -6.34, "asymmetry": 0.57, "Vzz_axis": "towards a neighbouring Pd", "isotope": "69Ga", "quadrupole_coupling_size_MHz": 26.2, "highest_NQR_line_MHz": 13.8}}}, "structure": {"cell": {"a": 7.607, "b": 4.486, "c": 8.358, "beta": 100.18}, "sites": [["Mg", "4i", 0.3685, 0, 0.225], ["Pd", "4i", 0.0494, 0, 0.3242], ["Pd", "4i", 0.3162, 0, 0.8985], ["Ga", "2a", 0, 0, 0], ["Ga", "4i", 0.2646, 0, 0.5914]], "relaxed_in": "r²SCAN", "starting_structure": "a calculated one from the Alexandria database"}, "ground_state": {"method": "r²SCAN", "program": "our DFT code", "energy_above_hull_meV_per_atom": 13, "magnetic_order": "none"}, "notes_on_the_results": {"notes": ["By Löwdin's projections, Ga1's p orbital along the axis of Vzz holds 0.84 electrons, and the two across it 0.91 each on average; Ga2's p orbital along the axis of Vzz holds 0.92 electrons, and the two across it 0.79 each on average. These counts move charge from anions to cations, so they compare only between sites with like neighbours, and to about 0.03 electron. In our tests an imbalance of under 0.2 electron followed the gradient poorly.", "The gradient at Pd1 and Pd2 is what is left of large parts that cancel. In our repeats of gradients over 0.3 × 10²¹ V/m² that passed our other checks, our DFT code's and VASP's sizes differed by over a quarter at 3 of 36 sites of Pd and 12 of 55 of Pt.", "At Mg, Pd1 and Pd2, a coarser mesh of k-points may change the gradient by up to a quarter, or by 0.04 × 10²¹ V/m² where it is small.", "Where the asymmetry is near 1, Vzz's sign and axis say little."]}, "run_times": {"this_property": ["Our DFT code, r²SCAN single point with electric field gradients, 2 runs (9 atoms): 21 s (1,575 k-points) and 35 s (2,888 k-points) on 16 vCPUs (AMD EPYC).", "Our DFT code, r²SCAN single point (9 atoms, 605 k-points): 16 s on 16 vCPUs (AMD EPYC).", "Together these used 19 vCPU-minutes."]}}